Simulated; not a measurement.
{"material": "amorphous SiO₂/largely crystalline HfO₂ with an oxide layer of 75% Ba and 25% Ta", "family": "dipole layers between amorphous silica and largely crystalline hafnia", "design": {"dopant": "Ta", "codopant": "Ba", "share": 75}, "added_cations_1e14_per_cm2": {"Ba": 5.44, "Ta": 1.81}, "method": "Learned potentials made this structure. NEP89 quenched the two films, and PET-MAD relaxed them, and then, with every mass set to 25 u, melted the middle of the stack at 5000 K, held it at 3200 K for 4.5 ps, cooled it to 1400 K in 9 ps and then to 100 K, and relaxed it. r²SCAN at 500 eV (PAW, Γ point, dipole correction) then relaxed it for up to 12 steps, towards 0.12 eV/Å. Atoms tagged 0 stayed where the potentials put them, and those tagged 2 moved as one body. The undoped stacks' and crystalline oxides' values were calculated beforehand in the DFT code, with the same PAW files. A threshold shift is the vacuum step of a blank, which is the same stack with a layer of HfO₂, less this stack's.", "check_against_measurements": "This method missed its check: for six elements, differences between mean shifts were 0.32 V off, where 0.25 was allowed and predicting no change gives 0.44. That supports a large change's direction, and not its size. The other quantities are unchecked. No measured shift was compared for Ba.", "limits": "There is no silicon channel, gate metal or fixed charge, and the layer was put at the interface by hand. The potentials have no explicit long-range electrostatics. PET-MAD's energies favour large dipoles more than r²SCAN's do, so it probably exaggerates differences between layers. The slab's free faces can set its gap. The melt's height is fixed by an assumed volume for each oxide, which the added thickness mostly repeats.", "note": "This is one small glass. Its step scatters from glass to glass by 0.6 to 1.2 V, depending on the layer, so only the mean of many is a prediction. A state's shares are as the DFT code divides it among the atoms, and another division would give other shares.", "zero_of_the_shifts": "The blank only adds HfO₂ to HfO₂, which should shift nothing, yet its vacuum step lies 0.26 ± 0.05 V from that of the stack with no layer, for an unknown cause. So the zero of these shifts is unsure by about that much, and those from the blank were mostly more negative than the measured ones.", "threshold_shift_of_all_cells_V": {"mean": -1.09, "standard_error": 0.079, "cells": 127, "mean_from_the_stack_with_no_layer": -0.825}, "r2SCAN": {"vacuum_step_hafnia_less_silica_eV": 1.453, "slab_gap_eV": 1.988, "highest_filled_state_shares": {"O": 0.94, "Si": 0.0, "Hf": 0.05, "Ba": 0.0, "Ta": 0.0}, "lowest_empty_state_shares": {"O": 0.6, "Si": 0.34, "Hf": 0.0, "Ba": 0.01, "Ta": 0.05}, "threshold_shift_V": -3.072, "largest_force_left_eV_per_angstrom": 0.091, "dopants": {"Ba": {"effective_coordination_number": 5.27, "oxygen_bond_angstrom": 2.672, "share_of_its_oxygens_on_Si": 0.58, "share_of_its_oxygens_on_Hf": 0.46}, "Ta": {"effective_coordination_number": 4.37, "oxygen_bond_angstrom": 1.902, "share_of_its_oxygens_on_Si": 0.4, "share_of_its_oxygens_on_Hf": 0.5}}, "Si_O_Si_bridges": 40, "oxygens_on_one_Si": 16, "O_O_bonds": 0}, "structure_from_the_learned_potentials": {"cell_angstrom": [10.5, 10.5, 30.0], "elements": "O O O O O O Si Si O Si Si O Si Si O O O Si O O O O O Si O Si O O O O O O Si O O Si Si Si O Si O O O O Si O O O Si O O Si Si Si O Si O O O Si O Si O O O Si O O O Si O O O Hf O Hf O O Hf O O O O O Hf Hf O O O O O O Hf O Hf O O O O Hf O O O O O O Hf Hf Hf Hf O O Hf O O O Hf Hf O O O Hf O O O Hf Hf Hf O Hf O O O Hf Hf O O Hf O O O O O Hf Ba O Ba Ba Ta O O Ba Ba O O O Ta O Ba O O O O", "tags": "0100101101011100000011111000011001011101100101010000111000100011111111112112211222121222121121121111222111121211222221222121222221211211121121111111111111111111111", "positions_angstrom": [[6.141, 8.973, 7.512], [1.629, 4.893, 9.902], [9.391, 1.949, 9.272], [10.166, 5.298, 6.466], [0.984, 7.773, 10.05], [6.963, 2.756, 8.624], [8.34, 3.193, 9.387], [7.605, 7.339, 17.706], [1.742, 6.793, 5.694], [4.385, 8.711, 10.712], [8.683, 5.002, 7.072], [4.542, 0.353, 13.798], [7.08, 4.143, 12.029], [10.268, 0.103, 12.614], [5.403, 3.307, 6.666], [3.148, 7.397, 7.87], [1.824, 9.548, 8.195], [3.17, 6.574, 6.466], [3.683, 3.306, 8.644], [4.172, 9.455, 9.261], [5.408, 9.37, 11.794], [5.11, 0.234, 19.059], [6.449, 9.185, 14.432], [2.895, 3.857, 9.958], [2.923, 8.939, 11.37], [0.199, 6.823, 6.216], [8.494, 9.266, 6.788], [4.538, 7.1, 5.737], [6.724, 8.22, 5.216], [2.467, 2.551, 10.795], [0.919, 4.06, 12.266], [7.877, 6.436, 6.85], [0.592, 8.653, 8.782], [4.074, 4.682, 10.757], [10.077, 9.801, 9.265], [9.057, 0.408, 9.785], [1.545, 8.152, 11.513], [5.062, 9.369, 13.533], [7.638, 0.006, 9.026], [7.041, 7.742, 14.908], [9.809, 0.062, 14.108], [3.407, 5.007, 6.717], [8.854, 4.558, 8.645], [1.832, 6.606, 12.045], [5.357, 8.448, 6.155], [9.949, 5.995, 11.379], [4.016, 9.436, 6.497], [2.993, 2.829, 13.339], [8.147, 7.855, 6.006], [7.968, 3.675, 6.386], [6.979, 1.038, 6.679], [7.304, 10.127, 7.499], [1.787, 2.644, 12.35], [5.246, 5.671, 10.158], [5.886, 3.458, 12.783], [4.506, 4.257, 7.633], [0.11, 7.644, 7.618], [5.345, 5.358, 8.546], [0.0, 6.186, 14.367], [3.329, 9.028, 7.945], [9.567, 7.525, 5.238], [6.842, 2.643, 7.014], [7.932, 3.262, 10.947], [0.876, 1.308, 12.39], [0.538, 9.096, 12.349], [1.946, 1.807, 17.541], [6.554, 5.413, 11.08], [8.14, 7.571, 16.152], [4.768, 7.175, 10.436], [0.958, 5.384, 11.32], [7.412, 5.944, 18.499], [9.126, 0.305, 11.41], [10.299, 3.567, 24.782], [3.331, 9.405, 19.128], [10.494, 0.034, 21.015], [10.298, 10.257, 23.256], [5.048, 9.139, 22.969], [6.812, 5.303, 21.131], [5.261, 6.544, 20.71], [5.047, 6.417, 22.77], [5.048, 3.887, 22.96], [6.796, 3.568, 24.779], [2.306, 1.097, 16.165], [8.548, 9.142, 22.964], [6.642, 9.373, 19.548], [6.798, 5.006, 23.25], [10.3, 6.373, 24.722], [10.296, 1.124, 24.733], [3.496, 8.431, 17.369], [1.547, 9.137, 22.965], [10.178, 5.114, 21.178], [6.694, 10.486, 21.174], [1.547, 7.665, 24.353], [4.51, 5.928, 18.875], [3.599, 4.138, 19.3], [8.549, 3.892, 22.967], [8.46, 0.167, 19.241], [3.328, 5.489, 21.082], [10.012, 6.023, 18.949], [4.637, 6.676, 16.973], [5.056, 1.166, 22.772], [8.548, 6.42, 22.767], [3.295, 8.813, 24.784], [3.316, 2.64, 20.676], [1.727, 8.163, 19.624], [10.063, 7.73, 20.853], [5.216, 1.615, 20.634], [1.548, 2.418, 24.358], [8.533, 6.408, 20.492], [5.047, 7.666, 24.356], [5.683, 4.689, 16.828], [2.035, 0.696, 18.808], [10.3, 5.004, 23.25], [3.298, 6.371, 24.725], [1.552, 6.414, 22.767], [10.296, 8.814, 24.78], [3.298, 10.251, 23.255], [10.21, 9.209, 19.419], [6.797, 6.374, 24.724], [6.798, 8.815, 24.782], [8.549, 1.172, 22.772], [1.658, 1.394, 20.759], [1.55, 3.885, 22.963], [8.855, 4.142, 17.185], [3.299, 3.565, 24.78], [3.299, 5.003, 23.25], [8.547, 7.67, 24.352], [5.049, 2.42, 24.354], [3.3, 1.123, 24.725], [8.563, 1.637, 20.677], [1.544, 1.165, 22.775], [4.71, 8.381, 20.083], [3.115, 5.994, 16.004], [6.798, 10.258, 23.257], [10.126, 3.945, 18.821], [8.305, 3.249, 19.407], [6.19, 8.139, 17.722], [8.548, 2.419, 24.359], [6.853, 2.437, 21.232], [0.01, 2.522, 20.362], [6.802, 1.125, 24.732], [8.189, 4.565, 13.158], [6.979, 7.771, 20.754], [1.208, 6.349, 20.544], [4.626, 2.332, 15.608], [6.901, 2.198, 16.908], [4.889, 1.546, 11.587], [0.775, 6.69, 16.873], [9.222, 6.108, 13.158], [8.474, 8.207, 18.774], [3.079, 2.945, 17.759], [9.116, 0.852, 16.48], [3.935, 5.604, 13.689], [1.647, 4.84, 19.135], [3.991, 8.222, 13.778], [5.832, 6.756, 15.225], [7.028, 3.787, 17.825], [3.175, 10.478, 21.092], [2.077, 9.452, 15.175], [7.932, 7.372, 13.562], [5.475, 3.233, 19.192], [0.206, 9.295, 17.512], [0.476, 2.482, 17.609]]}, "structure_after_r2SCAN": {"cell_angstrom": [10.5, 10.5, 30.0], "elements": "O O O O O O Si Si O Si Si O Si Si O O O Si O O O O O Si O Si O O O O O O Si O O Si Si Si O Si O O O O Si O O O Si O O Si Si Si O Si O O O Si O Si O O O Si O O O Si O O O Hf O Hf O O Hf O O O O O Hf Hf O O O O O O Hf O Hf O O O O Hf O O O O O O Hf Hf Hf Hf O O Hf O O O Hf Hf O O O Hf O O O Hf Hf Hf O Hf O O O Hf Hf O O Hf O O O O O Hf Ba O Ba Ba Ta O O Ba Ba O O O Ta O Ba O O O O", "tags": "0100101101011100000011111000011001011101100101010000111000100011111111112112211222121222121121121111222111121211222221222121222221211211121121111111111111111111111", "positions_angstrom": [[6.141, 8.973, 7.512], [1.555, 4.868, 9.87], [9.391, 1.949, 9.272], [10.166, 5.298, 6.466], [0.921, 7.723, 10.021], [6.963, 2.756, 8.624], [8.34, 3.191, 9.396], [7.214, 7.119, 17.614], [1.742, 6.793, 5.694], [4.322, 8.67, 10.709], [8.683, 5.002, 7.072], [4.29, 0.231, 13.787], [7.032, 4.082, 12.023], [10.163, 0.041, 12.587], [5.403, 3.307, 6.666], [3.148, 7.397, 7.87], [1.824, 9.548, 8.195], [3.17, 6.574, 6.466], [3.683, 3.306, 8.644], [4.172, 9.455, 9.261], [5.298, 9.302, 11.83], [4.607, -0.001, 18.932], [6.175, 9.045, 14.47], [2.832, 3.842, 9.936], [2.826, 8.893, 11.27], [0.199, 6.823, 6.216], [8.494, 9.266, 6.788], [4.538, 7.1, 5.737], [6.724, 8.22, 5.216], [2.362, 2.524, 10.729], [0.791, 3.999, 12.196], [7.877, 6.436, 6.85], [0.592, 8.653, 8.782], [3.999, 4.678, 10.734], [10.077, 9.801, 9.265], [9.05, 0.406, 9.781], [1.471, 8.091, 11.5], [4.817, 9.251, 13.545], [7.638, 0.006, 9.026], [6.755, 7.566, 14.856], [9.663, -0.043, 14.056], [3.407, 5.007, 6.717], [8.854, 4.558, 8.645], [1.718, 6.544, 12.019], [5.357, 8.448, 6.155], [9.826, 5.952, 11.318], [4.016, 9.436, 6.497], [2.866, 2.748, 13.257], [8.147, 7.855, 6.006], [7.968, 3.675, 6.386], [6.979, 1.038, 6.679], [7.304, 10.127, 7.499], [1.652, 2.585, 12.276], [5.202, 5.644, 10.168], [5.819, 3.362, 12.69], [4.506, 4.257, 7.633], [0.11, 7.644, 7.618], [5.345, 5.358, 8.546], [-0.207, 6.217, 14.322], [3.329, 9.028, 7.945], [9.567, 7.525, 5.238], [6.842, 2.643, 7.014], [7.953, 3.266, 10.944], [0.758, 1.245, 12.31], [0.446, 9.047, 12.293], [1.451, 1.589, 17.448], [6.506, 5.366, 11.078], [7.833, 7.362, 16.092], [4.732, 7.153, 10.39], [0.831, 5.342, 11.28], [6.923, 5.728, 18.374], [9.028, 0.262, 11.386], [9.784, 3.312, 24.664], [2.849, 9.19, 19.045], [9.987, -0.194, 20.899], [9.782, 10.003, 23.139], [4.533, 8.884, 22.851], [6.299, 5.075, 21.002], [4.769, 6.327, 20.617], [4.532, 6.162, 22.652], [4.533, 3.633, 22.842], [6.281, 3.313, 24.661], [1.824, 0.889, 16.066], [8.032, 8.888, 22.846], [6.16, 9.155, 19.434], [6.282, 4.751, 23.132], [9.785, 6.119, 24.604], [9.78, 0.869, 24.616], [3.045, 8.183, 17.288], [1.032, 8.883, 22.847], [9.683, 4.868, 21.042], [6.196, 10.263, 21.044], [1.032, 7.41, 24.236], [4.037, 5.684, 18.762], [3.098, 3.913, 19.237], [8.034, 3.638, 22.85], [7.968, -0.033, 19.113], [2.819, 5.26, 20.961], [9.493, 5.811, 18.826], [4.286, 6.449, 16.907], [4.54, 0.912, 22.655], [8.033, 6.165, 22.649], [2.78, 8.559, 24.666], [2.806, 2.41, 20.592], [1.242, 7.911, 19.511], [9.588, 7.494, 20.771], [4.716, 1.384, 20.53], [1.033, 2.164, 24.24], [8.035, 6.176, 20.406], [4.532, 7.412, 24.238], [5.249, 4.46, 16.684], [1.552, 0.484, 18.704], [9.785, 4.749, 23.132], [2.783, 6.116, 24.608], [1.037, 6.16, 22.65], [9.781, 8.56, 24.663], [2.782, 9.997, 23.138], [9.739, 8.973, 19.338], [6.282, 6.119, 24.607], [6.283, 8.561, 24.664], [8.034, 0.918, 22.655], [1.154, 1.171, 20.662], [1.034, 3.631, 22.846], [8.381, 3.89, 17.082], [2.784, 3.31, 24.663], [2.784, 4.749, 23.133], [8.032, 7.415, 24.234], [4.534, 2.165, 24.237], [2.785, 0.868, 24.607], [8.055, 1.411, 20.579], [1.029, 0.911, 22.658], [4.246, 8.15, 19.937], [2.805, 5.824, 15.834], [6.283, 10.003, 23.14], [9.64, 3.734, 18.735], [7.811, 3.064, 19.332], [5.796, 7.933, 17.551], [8.033, 2.165, 24.241], [6.342, 2.207, 21.12], [-0.479, 2.29, 20.252], [6.287, 0.87, 24.615], [8.116, 4.509, 13.169], [6.488, 7.546, 20.639], [0.718, 6.125, 20.473], [4.164, 2.133, 15.678], [6.452, 1.963, 16.84], [4.71, 1.454, 11.681], [0.534, 6.494, 16.933], [9.047, 6.121, 13.094], [8.009, 7.996, 18.712], [2.562, 2.744, 17.678], [8.674, 0.66, 16.421], [3.79, 5.425, 13.639], [1.155, 4.649, 19.009], [3.735, 8.098, 13.666], [5.553, 6.564, 15.122], [6.576, 3.562, 17.741], [2.662, 10.222, 20.964], [1.693, 9.186, 15.18], [7.653, 7.287, 13.484], [4.956, 2.992, 19.061], [-0.232, 9.085, 17.439], [-0.014, 2.264, 17.509]]}, "run_times": ["melt and quench of 2 cells with the learned potential PET-MAD, 64 runs (163 atoms): 2,052 to 5,131 s each on 4 vCPUs (AMD EPYC, Intel Xeon).", "r²SCAN relaxation, 128 runs (163 atoms): 124 to 1,197 s each on 16 vCPUs (AMD EPYC, Intel Xeon).", "HSE06 single point, 4 runs (163 atoms): 412 to 1,347 s each on 16 vCPUs (AMD EPYC, Intel Xeon)."]}